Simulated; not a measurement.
{"formula": "Ba6Bi2AsSe", "space_group": "P2_1/c", "property": "band gap", "method": {"name": "HSE06, without phonons or spin–orbit coupling", "program": "dft", "known_error": "In our tests HSE06 left no gap in two magnets that are measured to have one of about 1 eV or more."}, "notes": ["The calculation keeps the crystal's symmetry, so it could miss a gap that needs orbitals or charges to order, or atoms to pair."], "caution": "The crystal's structure or ground state is in some doubt; see the notes after the results.", "structure": {"cell": {"a": 8.017, "b": 9.206, "c": 14.301, "beta": 123.8}, "sites": [["Ba", "4e", 0.1156, 0.0493, 0.2483], ["Ba", "4e", 0.2375, 0.693, 0.0643], ["Ba", "4e", 0.3895, 0.1852, 0.0661], ["Bi", "4e", 0.2947, 0.0981, 0.7482], ["As", "2a", 0, 0, 0], ["Se", "2d", 0.5, 0, 0.5]], "relaxed_in": "r²SCAN+rVV10", "starting_structure": "a calculated one from the Alexandria database"}, "values": {"band_gap_eV": 0.0}, "ground_state": {"method": "r²SCAN+rVV10", "program": "dft", "energy_above_hull_meV_per_atom": 79, "band_gap_eV": 0.0, "band_gap_with_spin_orbit_eV": 0.0, "magnetic_order": "ferromagnetic", "kind_of_order_is_decided_in_this_method": false}, "notes_on_the_results": {"notes": ["Neither spin has a gap at the Fermi level in HSE06.", "The remaining notes are on the crystal's structure and ground state.", "The magnetic order is undecided, since a rougher run with opposed spins, which are slight within the atomic spheres, ended near or below parallel spins and wasn't followed up. DFT often gives a metal weak moments that the real one lacks, so this one's may not be real."]}, "run_times": {"this_property": ["HSE06 single point with band energies (20 atoms, 12 k-points, bands at 12 k-points, spin-polarised): 2.1 min on 32 vCPUs (Intel Xeon)."]}}